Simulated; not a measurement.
{"formula": "CoMn2O6", "space_group": "Cmce", "property": "refractive index and optical absorption", "method": {"name": "r²SCAN+U+rVV10 by independent particles, moved to HSE06's gap, without excitons, local fields, phonons or spin–orbit coupling", "program": "dft", "known_error": "We have no test on magnets, and in our tests on 54 other crystals with direct gaps over 1.2 eV, it missed the refractive index measured below the gap by 3% on average."}, "notes": ["In a magnet one shift for all transitions is crude, and those within an ion's own shell, which colour many such crystals, are missing. Local fields would lower the index and the absorption most for light polarised perpendicular to its layers. In our tests on four layered semiconductors, that index less the one within the layers was 0.2 to 0.6 too high, so a large birefringence may be half the real one, and a small one many times too small or of the wrong sign.", "The onsets share the error of HSE06's gap. In our tests on 44 magnetic insulators of 3d metals, HSE06 missed the measured gap, mostly an edge of absorption, by 0.7 eV on average, and was usually too wide.", "Coordinates of k are in the reciprocal axes of the conventional cell.", "The remaining notes are on the crystal's structure and ground state.", "In our tests on oxides, the gap in r²SCAN with a U missed measured ones by 0.5 eV on average, and was about as often too wide as too narrow.", "r²SCAN+U+rVV10 can choose the wrong magnetic order, or give one to a crystal that really has none."], "caution": "Some of these results are doubtful; see the notes after them.", "values": {"refractive_index_at_long_wavelengths": 2.59, "electronic_permittivity": 6.69, "refractive_index_at_589_nm": 2.8, "refractive_index_at_589_nm_by_polarisation": {"along a": 3.03, "along b": 2.98, "along c": 2.34}, "birefringence_at_long_wavelengths": 0.572, "birefringence_at_589_nm": 0.682, "abbe_number": 8.4, "onset_of_direct_absorption_at_1_per_μm_eV": 2.96, "onset_above_band_gap_eV": 0.35, "onset_of_direct_absorption_at_10_per_μm_eV": 3.15, "direct_absorption_at_589_nm_per_μm": 0, "efficiency_of_an_ideal_solar_cell_0.5_μm_thick_by_direct_absorption_percent": 4.8}, "structure": {"cell": {"a": 8.548, "b": 4.914, "c": 8.943}, "sites": [["Co", "4a", 0, 0, 0], ["Mn", "8d", 0.3334, 0, 0], ["O", "8f", 0, 0.1693, 0.3946], ["O", "16g", 0.1655, 0.1649, 0.1057]], "relaxed_in": "r²SCAN+U+rVV10 (U = 2.3 eV on Co and 1.7 eV on Mn)", "starting_structure": "a calculated one from the Alexandria database"}, "ground_state": {"method": "r²SCAN+U+rVV10", "program": "dft", "energy_above_hull_meV_per_atom": 126, "magnetic_order": "ferromagnetic"}, "notes_on_the_results": {"notes": ["Those differ slightly, which adds to the error of any difference between the runs, and can by itself fail a check.", "Every transition is moved up by 1.10 eV, which makes the least direct gap 2.85 eV, as in HSE06. The band gap in HSE06 is 2.60 eV, and without a phonon or the flip of a spin nothing is absorbed between the two.", "The transition across r²SCAN+U+rVV10's least direct gap, at a point near k = (0.03, 0.5, 0.03), is weak: its Kane energy 2|p|²/m is 0.14 eV, as a mean over polarisations (0.11 along a, 0.00 along b and 0.32 along c). That is summed over the 2 transitions within about 0.03 eV of the lowest. The first transition at that point whose mean Kane energy is 1 eV or more lies 0.78 eV higher.", "Some polarisation reaches 1 per μm at 2.88 eV, and at 3.04 eV all of them do, a spread of 0.16 eV. By axis, it is first reached at 2.94 eV along a, 3.04 eV along b and 2.88 eV along c.", "Up to 10 eV, the mean ε₂, smoothed by 0.1 eV, has peaks of 7.6 at 3.9 eV, 13 at 4.6 eV, 10 at 5.2 eV and 7.7 at 6.4 eV.", "Sunlight (AM1.5G) offers 5.0 mA/cm² above the band gap of 2.60 eV, of which a film 500 nm thick on a mirror, with no reflection at its front, absorbs 2.3 by direct transitions. With only the radiative loss of a perfect absorber with that gap, a film's efficiency would be 4.8%.", "The remaining notes are on the crystal's structure and ground state.", "Another structure of this formula, one from the Materials Project in space group C2/m, lies 5 meV per atom below the crystal."]}, "run_times": {"this_property": ["HSE06 single point with band energies (18 atoms, 75 k-points, bands at 9 k-points, spin-polarised): 5.5 min on 16 vCPUs (AMD EPYC).", "PBEsol+U single point, 2 runs (18 atoms, 18 k-points, spin-polarised): 7 to 8 s each on 4 vCPUs (AMD EPYC).", "PBEsol+U search for the lowest filling of the orbitals (18 atoms, 18 k-points, spin-polarised, light settings): 91 s on 4 vCPUs (AMD EPYC).", "HSE06 single point with band energies (18 atoms, 75 k-points, bands at 9 k-points, spin-polarised): 75 s on 16 vCPUs (Intel Xeon).", "r²SCAN+U+rVV10 single point with independent-particle optics (18 atoms, 256 k-points, 166 bands, k·p interpolation between the k-points, spin-polarised): 69 s on 16 vCPUs (AMD EPYC).", "r²SCAN+U+rVV10 single point with independent-particle optics (18 atoms, 256 k-points, 1 k-point for the optics, 55 empty bands, spin-polarised): 50 s on 16 vCPUs (AMD EPYC).", "Together these used 2.4 vCPU-hours."]}}